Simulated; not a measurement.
{"material": "amorphous SiO₂/largely crystalline HfO₂ with an oxide layer of 75% Dy and 25% Na", "family": "dipole layers between amorphous silica and largely crystalline hafnia", "design": {"dopant": "Na", "codopant": "Dy", "share": 75}, "added_cations_1e14_per_cm2": {"Dy": 5.44, "Na": 1.81}, "method": "Learned potentials made this structure. NEP89 quenched the two films, and PET-MAD relaxed them, and then, with every mass set to 25 u, melted the middle of the stack at 5000 K, held it at 3200 K for 4.5 ps, cooled it to 1400 K in 9 ps and then to 100 K, and relaxed it. r²SCAN in our DFT code at 500 eV (PAW, Γ point, dipole correction) then relaxed it for up to 12 steps, towards 0.12 eV/Å. Atoms tagged 0 stayed where the potentials put them, and those tagged 2 moved as one body. The undoped stacks' and crystalline oxides' values were calculated beforehand in our DFT code, with the same PAW files. A threshold shift is the vacuum step of a blank, which is the same stack with a layer of HfO₂, less this stack's. The learned potential is poor for open 4f shells, so it melted Y in place of Dy, and only the DFT relaxation tells the two apart. There Dy is trivalent, with its 4f electrons held in the core, so their levels are left out of the gap.", "check_against_measurements": "This method missed its check: for six elements, differences between mean shifts were 0.32 V off, where 0.25 was allowed and predicting no change gives 0.44. That supports a large change's direction, and not its size. The other quantities are unchecked. Measured with Dy alone, in other stacks: about −0.25 V from a 1 nm cap, of which an unknown share reached the interface (Van Elshocht et al., Journal of Vacuum Science and Technology B 27, 209, 2009). No measured shift was compared for Na.", "limits": "There is no silicon channel, gate metal or fixed charge, and the layer was put at the interface by hand. The potentials have no explicit long-range electrostatics. PET-MAD's energies favour large dipoles more than r²SCAN's do, so it probably exaggerates differences between layers. The slab's free faces can set its gap. The melt's height is fixed by an assumed volume for each oxide, which the added thickness mostly repeats.", "note": "This is one small glass. Its step scatters from glass to glass by 0.6 to 1.2 V, depending on the layer, so only the mean of many is a prediction. A state's shares are as our DFT code divides it among the atoms, and another division would give other shares.", "caution": "Some of these results are doubtful; see the notes after them.", "zero_of_the_shifts": "The blank only adds HfO₂ to HfO₂, which should shift nothing, yet its vacuum step lies 0.26 ± 0.05 V from that of the stack with no layer, for an unknown cause. So the zero of these shifts is unsure by about that much, and those from the blank were mostly more negative than the measured ones.", "threshold_shift_of_all_cells_V": {"mean": -0.84, "standard_error": 0.089, "cells": 127, "mean_from_the_stack_with_no_layer": -0.579}, "r2SCAN": {"vacuum_step_hafnia_less_silica_eV": -0.098, "slab_gap_eV": 3.437, "highest_filled_state_shares": {"Si": 0.0, "O": 0.94, "Hf": 0.03, "Dy": 0.03, "Na": 0.0}, "lowest_empty_state_shares": {"Si": 0.31, "O": 0.63, "Hf": 0.0, "Dy": 0.04, "Na": 0.02}, "threshold_shift_V": -1.994, "largest_force_left_eV_per_angstrom": 0.115, "dopants": {"Dy": {"effective_coordination_number": 4.86, "oxygen_bond_angstrom": 2.242, "share_of_its_oxygens_on_Si": 0.36, "share_of_its_oxygens_on_Hf": 0.59}, "Na": {"effective_coordination_number": 4.46, "oxygen_bond_angstrom": 2.391, "share_of_its_oxygens_on_Si": 0.6, "share_of_its_oxygens_on_Hf": 0.3}}, "Si_O_Si_bridges": 43, "oxygens_on_one_Si": 9, "O_O_bonds": 0}, "structure_from_the_learned_potentials": {"cell_angstrom": [10.5, 10.5, 29.0], "elements": "Si O Si Si Si O O O O Si O O Si O O O O O Si O O Si O O Si Si O Si O Si O O O O Si O O Si O Si O O O Si Si O Si Si Si O Si O O O Si O O O O O O O O Si O O O O O Si O O O Hf Hf Hf Hf Hf Hf O Hf O Hf O O O O O Hf Hf O O O O Hf O O O Hf O O O O O Hf O O O O Hf Hf Hf Hf O O O O O O O O Hf O Hf O O O Hf O O O O Hf O O O O Hf O Hf O O Hf O Dy O Dy O Dy O Dy Na O Dy O Na O Dy O O O O", "tags": "111101100011101111100011001001100010010001111001001111000110010000110111121221211111212122211222211112121211212212112211112112211122112222221222111111111111111111", "positions_angstrom": [[8.771, 8.515, 12.205], [10.051, 9.467, 12.47], [6.165, 9.426, 11.101], [2.215, 7.123, 9.489], [8.864, 7.868, 6.378], [10.168, 2.364, 12.134], [1.282, 6.043, 10.272], [5.533, 2.681, 6.715], [7.373, 4.471, 6.075], [2.384, 2.802, 8.93], [2.229, 9.884, 12.342], [9.346, 3.887, 10.171], [5.799, 4.603, 11.637], [10.433, 10.126, 8.606], [3.365, 10.13, 9.957], [9.129, 1.342, 9.86], [8.927, 7.939, 10.657], [3.65, 2.084, 9.767], [7.88, 7.533, 9.46], [9.747, 3.645, 5.426], [7.304, 3.575, 8.519], [9.928, 2.061, 5.806], [3.453, 2.905, 13.515], [10.143, 5.338, 12.176], [4.35, 5.27, 8.835], [6.373, 3.944, 7.225], [2.653, 7.913, 10.804], [0.784, 9.171, 7.594], [3.167, 4.187, 8.716], [3.431, 4.506, 13.482], [2.261, 5.078, 12.522], [6.188, 0.344, 5.696], [8.029, 0.079, 7.542], [1.421, 7.861, 8.279], [10.07, 2.502, 10.551], [2.064, 2.247, 7.467], [4.922, 0.519, 8.049], [8.663, 6.393, 14.727], [10.311, 8.581, 6.457], [8.949, 4.845, 6.208], [3.718, 6.763, 8.914], [1.14, 7.435, 12.8], [4.789, 9.012, 11.887], [8.482, 4.572, 9.044], [4.486, 0.716, 9.561], [1.906, 10.106, 6.91], [2.13, 1.106, 6.334], [0.995, 9.034, 13.123], [5.07, 1.144, 6.549], [5.334, 5.141, 7.566], [3.291, 9.254, 11.302], [1.142, 9.585, 14.595], [5.804, 0.408, 10.481], [7.744, 5.918, 9.581], [7.746, 10.481, 5.936], [3.649, 1.097, 5.75], [9.071, 6.394, 5.702], [5.172, 4.924, 10.223], [7.14, 3.899, 11.89], [9.815, 1.931, 7.435], [0.899, 1.515, 5.335], [8.358, 7.126, 16.102], [9.45, 4.824, 7.765], [9.256, 0.728, 8.374], [8.181, 7.773, 7.862], [7.981, 8.925, 5.496], [3.434, 5.1, 14.98], [7.388, 9.421, 12.162], [8.751, 1.072, 5.219], [1.046, 6.017, 11.94], [6.521, 8.35, 9.904], [1.111, 2.605, 9.915], [6.417, 6.02, 17.905], [7.032, 9.208, 23.352], [5.208, 7.734, 18.363], [8.782, 6.624, 22.253], [5.28, 1.372, 22.251], [3.343, 5.046, 19.592], [5.28, 6.621, 22.254], [9.071, 2.054, 16.075], [6.85, 5.17, 19.636], [6.97, 0.924, 17.956], [8.811, 2.21, 17.986], [5.314, 3.377, 16.618], [1.779, 0.003, 23.722], [2.532, 4.261, 17.721], [0.035, 5.215, 21.774], [1.749, 6.457, 20.068], [0.032, 9.211, 23.353], [1.78, 6.622, 22.258], [0.028, 10.464, 21.769], [1.816, 1.185, 20.074], [3.576, 6.524, 18.237], [3.529, 10.46, 21.767], [0.031, 3.958, 23.355], [7.032, 2.485, 21.963], [1.779, 2.809, 23.778], [5.298, 6.471, 20.159], [9.084, 8.192, 17.656], [4.889, 0.344, 15.504], [8.718, 5.979, 20.049], [8.782, 8.06, 23.78], [1.924, 7.375, 16.33], [5.28, 0.001, 23.724], [7.125, 10.192, 19.656], [0.032, 7.741, 21.963], [1.724, 3.872, 20.022], [0.092, 6.552, 18.06], [8.779, 0.001, 23.728], [3.589, 10.408, 19.605], [8.782, 1.373, 22.253], [3.531, 9.208, 23.351], [0.138, 10.257, 19.678], [1.781, 8.062, 23.781], [5.39, 1.163, 20.114], [8.961, 9.069, 19.604], [7.033, 10.458, 21.767], [3.53, 7.734, 21.966], [5.296, 9.19, 19.85], [8.746, 1.126, 20.055], [1.864, 9.183, 19.894], [5.542, 2.43, 18.399], [0.03, 2.492, 21.96], [1.672, 2.524, 18.38], [7.392, 3.468, 18.7], [7.032, 7.735, 21.964], [8.778, 5.25, 23.725], [1.91, 7.803, 18.287], [7.049, 8.745, 18.09], [1.698, 1.994, 16.318], [5.281, 2.809, 23.777], [3.527, 5.208, 21.771], [0.092, 5.214, 19.619], [3.636, 1.566, 18.205], [7.028, 5.209, 21.769], [3.53, 2.486, 21.964], [5.279, 5.25, 23.727], [3.53, 3.957, 23.355], [8.782, 2.809, 23.78], [1.778, 1.374, 22.249], [0.062, 1.134, 18.187], [5.281, 8.06, 23.778], [7.031, 3.956, 23.353], [1.781, 5.252, 23.734], [6.575, 9.708, 16.1], [3.572, 9.12, 17.992], [9.021, 3.962, 13.239], [10.24, 3.686, 18.336], [0.114, 0.388, 16.04], [0.39, 9.191, 17.793], [1.401, 5.433, 16.133], [3.378, 8.932, 15.575], [5.369, 7.791, 16.211], [5.688, 5.571, 15.901], [7.444, 5.322, 14.444], [1.992, 1.795, 12.21], [8.629, 7.466, 13.433], [3.776, 2.124, 15.64], [4.88, 5.069, 12.834], [8.796, 9.69, 16.341], [9.994, 5.437, 14.825], [5.048, 3.936, 19.627]]}, "structure_after_r2SCAN": {"cell_angstrom": [10.5, 10.5, 29.0], "elements": "Si O Si Si Si O O O O Si O O Si O O O O O Si O O Si O O Si Si O Si O Si O O O O Si O O Si O Si O O O Si Si O Si Si Si O Si O O O Si O O O O O O O O Si O O O O O Si O O O Hf Hf Hf Hf Hf Hf O Hf O Hf O O O O O Hf Hf O O O O Hf O O O Hf O O O O O Hf O O O O Hf Hf Hf Hf O O O O O O O O Hf O Hf O O O Hf O O O O Hf O O O O Hf O Hf O O Hf O Dy O Dy O Dy O Dy Na O Dy O Na O Dy O O O O", "tags": "111101100011101111100011001001100010010001111001001111000110010000110111121221211111212122211222211112121211212212112211112112211122112222221222111111111111111111", "positions_angstrom": [[8.843, 8.711, 12.002], [10.138, 9.656, 12.128], [6.198, 9.492, 11.036], [2.205, 7.133, 9.494], [8.864, 7.868, 6.378], [10.152, 2.399, 12.174], [1.09, 6.193, 10.2], [5.533, 2.681, 6.715], [7.373, 4.471, 6.075], [2.384, 2.802, 8.93], [2.34, 9.897, 12.277], [9.331, 3.905, 10.182], [5.836, 4.666, 11.623], [10.433, 10.126, 8.606], [3.436, 10.019, 9.887], [9.129, 1.362, 9.852], [8.963, 8.021, 10.519], [3.597, 2.034, 9.769], [7.865, 7.541, 9.432], [9.747, 3.645, 5.426], [7.304, 3.575, 8.519], [9.928, 2.061, 5.806], [3.55, 3.242, 13.188], [10.115, 5.334, 12.238], [4.35, 5.27, 8.835], [6.373, 3.944, 7.225], [2.726, 7.835, 10.841], [0.784, 9.171, 7.594], [3.167, 4.187, 8.716], [3.446, 4.837, 13.211], [2.273, 5.324, 12.25], [6.188, 0.344, 5.696], [8.029, 0.079, 7.542], [1.421, 7.861, 8.279], [10.052, 2.528, 10.591], [2.064, 2.247, 7.467], [4.922, 0.519, 8.049], [8.596, 6.679, 14.527], [10.311, 8.581, 6.457], [8.949, 4.845, 6.208], [3.718, 6.763, 8.914], [1.023, 7.57, 12.749], [4.874, 9.015, 11.868], [8.48, 4.577, 9.051], [4.468, 0.703, 9.549], [1.906, 10.106, 6.91], [2.13, 1.106, 6.334], [0.972, 9.201, 12.958], [5.07, 1.144, 6.549], [5.334, 5.141, 7.566], [3.375, 9.198, 11.269], [0.996, 9.971, 14.333], [5.793, 0.467, 10.459], [7.733, 5.93, 9.582], [7.746, 10.481, 5.936], [3.649, 1.097, 5.75], [9.071, 6.394, 5.702], [5.199, 4.853, 10.182], [7.097, 3.875, 11.993], [9.815, 1.931, 7.435], [0.899, 1.515, 5.335], [8.2, 7.553, 15.794], [9.45, 4.824, 7.765], [9.256, 0.728, 8.374], [8.181, 7.773, 7.862], [7.981, 8.925, 5.496], [3.353, 5.475, 14.679], [7.473, 9.622, 12.006], [8.751, 1.072, 5.219], [0.911, 6.136, 11.87], [6.519, 8.375, 9.869], [1.094, 2.634, 9.909], [6.226, 6.564, 17.452], [6.878, 9.855, 22.869], [5.055, 8.304, 17.89], [8.628, 7.271, 21.77], [5.125, 2.019, 21.768], [3.199, 5.636, 19.148], [5.125, 7.268, 21.772], [8.939, 2.71, 15.47], [6.705, 5.772, 19.184], [6.861, 1.531, 17.472], [8.654, 2.823, 17.473], [5.244, 3.884, 16.188], [1.624, 0.65, 23.239], [2.474, 4.773, 17.297], [-0.12, 5.862, 21.291], [1.595, 7.06, 19.594], [-0.123, 9.858, 22.87], [1.625, 7.269, 21.775], [-0.127, 11.111, 21.286], [1.642, 1.8, 19.574], [3.416, 7.089, 17.782], [3.374, 11.106, 21.284], [-0.123, 4.605, 22.872], [6.877, 3.132, 21.48], [1.624, 3.456, 23.296], [5.16, 7.095, 19.684], [8.945, 8.762, 17.213], [4.747, 0.796, 15.029], [8.567, 6.611, 19.546], [8.628, 8.706, 23.297], [1.825, 7.915, 15.88], [5.125, 0.648, 23.241], [6.979, 10.795, 19.175], [-0.123, 8.388, 21.48], [1.557, 4.478, 19.555], [-0.031, 7.149, 17.604], [8.624, 0.648, 23.245], [3.446, 10.99, 19.127], [8.627, 2.02, 21.77], [3.377, 9.855, 22.868], [-0.018, 10.87, 19.206], [1.626, 8.709, 23.299], [5.253, 1.756, 19.642], [8.81, 9.685, 19.132], [6.878, 11.105, 21.284], [3.375, 8.381, 21.483], [5.15, 9.797, 19.359], [8.598, 1.756, 19.552], [1.71, 9.797, 19.424], [5.43, 3.031, 18.001], [-0.124, 3.139, 21.477], [1.498, 3.104, 17.923], [7.283, 4.06, 18.28], [6.877, 8.382, 21.481], [8.623, 5.897, 23.242], [1.763, 8.397, 17.822], [6.897, 9.321, 17.616], [1.544, 2.533, 15.853], [5.126, 3.456, 23.294], [3.372, 5.854, 21.288], [-0.065, 5.82, 19.15], [3.518, 2.129, 17.735], [6.874, 5.856, 21.286], [3.375, 3.132, 21.481], [5.124, 5.897, 23.244], [3.375, 4.604, 22.872], [8.628, 3.456, 23.298], [1.623, 2.021, 21.766], [-0.141, 1.722, 17.675], [5.126, 8.707, 23.295], [6.876, 4.603, 22.87], [1.626, 5.898, 23.251], [6.434, 10.157, 15.578], [3.426, 9.694, 17.523], [8.947, 3.966, 13.472], [10.101, 4.271, 17.852], [-0.032, 0.909, 15.573], [0.245, 9.786, 17.319], [1.372, 5.943, 15.747], [3.275, 9.462, 15.135], [5.229, 8.305, 15.739], [5.551, 6.054, 15.468], [7.387, 5.62, 14.225], [2.004, 1.902, 12.202], [8.701, 7.696, 13.226], [3.691, 2.572, 15.341], [4.933, 5.435, 12.685], [8.65, 10.204, 15.833], [9.875, 5.715, 14.783], [4.916, 4.542, 19.197]]}, "notes_on_the_results": {"known_limit": "Where our DFT code holds a lanthanide's 4f shell in the core, it uses pslibrary's PAW files with an added f projector. That projector was set by agreement with VASP, so a repeat in VASP isn't wholly independent. "}, "run_times": ["melt and quench of 2 cells with the learned potential PET-MAD, 64 runs (162 atoms): 2,286 to 7,151 s each on 4 vCPUs (AMD EPYC, Intel Xeon).", "r²SCAN relaxation in our DFT code, 127 runs (162 atoms): 120 to 1,140 s each on 16 vCPUs (AMD EPYC, Intel Xeon).", "HSE06 single point in our DFT code, 4 runs (162 atoms): 818 to 1,476 s each on 16 vCPUs (Intel Xeon)."]}